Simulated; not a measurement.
{"formula": "MnFe2Br8", "space_group": "C2/m", "property": "magnetic ground state among collinear orders", "method": {"name": "r²SCAN+U+rVV10 (U = 1.7 eV on Mn and 2.5 eV on Fe)", "program": "dft", "known_error": "On oxides and halides with a U in our tests, it told rightly whether a magnet has a net moment or is an antiferromagnet in 158 of 184, missed measured ordered moments by 0.3 μB on average, and gave an order to 10 of 11 that really have none. Its competing phases and elements may have used any of our builds. Put on one zero, their energies agreed within 0.13 meV per atom in nine of ten, but about one magnetic run in fifty ended in another state."}, "notes": ["The moments are spins alone, and a site's is that within a sphere whose radius is about 0.4 of its atom's shortest bond.", "A label such as Br1 counts that element's sites, in the structure's order.", "In our tests on five chlorides and bromides, the gap in r²SCAN with a U was up to 1.5 eV too narrow."], "caution": "Some of these results are doubtful; see the notes after them.", "structure": {"cell": {"a": 13.366, "b": 7.873, "c": 6.321, "beta": 92.73}, "sites": [["Mn", "2a", 0, 0, 0], ["Fe", "4i", 0.1743, 0, 0.6242], ["Br", "4i", 0.1705, 0, 0.2491], ["Br", "4i", 0.3396, 0, 0.7401], ["Br", "8j", 0.0843, 0.2352, 0.7594]], "relaxed_in": "r²SCAN+U+rVV10 (U = 1.7 eV on Mn and 2.5 eV on Fe)", "starting_structure": "a calculated one from the Alexandria database"}, "values": {"magnetic_order": "antiferromagnetic", "kind_of_order_is_decided_in_this_method": true, "net_moment_μB_per_formula_unit": 0.0, "site_moments_μB": {"Mn": [4.51, -4.51], "Fe": [3.84, -3.84], "Br1": [0.1, -0.1], "Br2": [0.17, -0.17], "Br3": [0.1, -0.1]}, "list_of_orders": [{"order": "the ground state's order (spins opposed in all of the Fe–Mn pairs at 3.45 Å, all at 4.49 Å and all of the Fe–Fe pairs at 4.72 Å)", "energy_meV_per_magnetic_atom": -51}, {"order": "spins opposed in all of the Fe–Mn pairs at 3.45 Å, all at 4.49 Å and half of the Fe–Fe pairs at 4.72 Å", "energy_meV_per_magnetic_atom": -47}, {"order": "Fe opposed to Mn (spins opposed in all of the Fe–Mn pairs at 3.45 Å, all at 4.49 Å and none of the Fe–Fe pairs at 4.72 Å)", "energy_meV_per_magnetic_atom": -43}, {"order": "parallel spins", "energy_meV_per_magnetic_atom": 0}]}, "ground_state": {"method": "r²SCAN+U+rVV10", "program": "dft", "energy_above_hull_meV_per_atom": 43}, "notes_on_the_results": {"notes": ["By their coarse meshes of k-points, the list's energies can be several meV off.", "The crystal's relaxation moved far from the starting structure.", "Spins are opposed in all of the Fe–Mn pairs at 3.41 Å and in all at 4.49 Å. The spins form alternating (1 0 −1) layers, 2.9 Å apart.", "This is the lowest state found from 18 collinear starts. The list's distances and energies, per Mn or Fe atom, are from rougher runs with fewer k-points, on the structure relaxed from parallel spins. With the two compared states relaxed and with the full k-points, this state lies 56 meV per Mn or Fe atom below parallel spins. The list leaves out further states, from −31 up."]}}